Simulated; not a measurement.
{"formula": "Sn2Cl3F", "space_group": "C2/m", "property": "one free layer's structure and bands, and the energy to peel it off the crystal", "method": {"name": "r²SCAN+rVV10, with HSE06 for the gap that is marked so", "program": "dft", "known_error": "In our tests its exfoliation energies lay within the wide scatter of measurements for three crystals and 35% under the one measurement for a fourth, the gaps of 11 monolayers were on average a fifth narrower than tunnelling spectra give on a substrate (which itself narrows them), and the ionisation energies of three dichalcogenides were within 0.15 eV of the usual values on a substrate, so that with the narrow gaps their affinities came out 0.4 to 0.6 eV too large, while wide-gap BN's ionisation energy was 1.5 eV too small. Those tests were all without HSE06."}, "notes": ["Here k is in the reciprocal vectors of the layer's cell.", "The layer's other figures leave out spin–orbit coupling.", "The layer was relaxed with about 14 Å of vacuum between its images, keeping its symmetry, and wasn't tested for distortions or unstable vibrations. Its cell is converged to about 0.3% by its stress, with any steps made between relaxations in fixed cells.", "The space group and the ground state are the bulk crystal's, as are the sizes of the errors in the later notes, though their warnings about the method hold for the layer too.", "The remaining notes are on the crystal's structure and ground state.", "The gap of a halide in r²SCAN+rVV10 is typically 25 to 35% too narrow, by our tests."], "caution": "Some of these results are doubtful; see the notes after them.", "structure": {"free_layer": {"layer_group_in_its_standard_setting": "c2/m11", "cell": {"a": 4.062, "b": 8.258, "gamma": 104.24}, "columns": ["element", "x", "y", "height_Å"], "atoms": [["Sn", 0.0213, 0.0426, -3.343], ["Sn", 0.3784, 0.7568, -0.224], ["Sn", 0.6216, 0.2432, 0.224], ["Sn", 0.9787, 0.9574, 3.343], ["Cl", 0.48, 0.9599, -4.929], ["Cl", 0.8731, 0.7463, -2.526], ["Cl", 0.1933, 0.3867, -1.264], ["Cl", 0.8067, 0.6133, 1.264], ["Cl", 0.1269, 0.2537, 2.526], ["Cl", 0.52, 0.0401, 4.929], ["F", 0.5248, 0.0496, -1.348], ["F", 0.4752, 0.9504, 1.348]], "relaxed_in": "r²SCAN+rVV10"}, "bulk_crystal": {"cell": {"a": 15.792, "b": 4.092, "c": 10.744, "beta": 115.07}, "sites": [["Sn", "4i", 0.1118, 0, 0.4614], ["Sn", "4i", 0.3752, 0, 0.1739], ["Cl", "4i", 0.1419, 0, 0.9999], ["Cl", "4i", 0.2706, 0, 0.3778], ["Cl", "4i", 0.4483, 0, 0.7648], ["F", "4i", 0.0642, 0, 0.6373]], "relaxed_in": "r²SCAN+rVV10", "starting_structure": "a calculated one from the Alexandria database"}}, "values": {"exfoliation_energy_meV_per_Å2": 16.3, "exfoliation_energy_meV_per_atom": 44, "layer_band_gap_eV": 2.9, "layer_gap_is_direct": false, "layer_least_direct_gap_eV": 3.09, "layer_valence_top_at": "a point near k = (0.17, −0.08)", "layer_conduction_bottom_at": "k = (0, 0.5)", "layer_band_gap_hse06_eV": 3.55, "layer_band_gap_with_spin_orbit_eV": 2.87, "layer_ionisation_energy_eV": 6.93, "layer_electron_affinity_eV": 4.03, "layer_magnetic_order": "none", "layer_thickness_between_outermost_nuclei_Å": 9.86, "layer_strain_when_freed_percent": {"least": -0.7, "greatest": 1.4}, "layer_spacing_in_the_crystal_Å": 9.73, "shortest_contact_between_layers_Å": 3.35}, "ground_state": {"method": "r²SCAN+rVV10", "program": "dft", "energy_above_hull_meV_per_atom": 108, "magnetic_order": "none"}, "notes_on_the_results": {"notes": ["Where the edges lie is less sure than the gap, since other valleys may come close.", "In HSE06, by the DFT code, at the same positions and without spin–orbit coupling, the layer's gap is 3.55 eV, indirect by 0.20 eV. The crystal's gap in HSE06 is 3.26 eV.", "In the DFT code's r²SCAN+rVV10, the layer's gap is 2.87 eV with spin–orbit coupling and 2.90 eV without.", "The shortest contact between the crystal's layers is Sn–Cl, which may be partly a chemical bond, unlike those in the van der Waals crystals of our tests."]}, "run_times": {"this_property": ["r²SCAN+rVV10 single point, 9 runs (12 atoms): from 15 s (54 k-points) to 26 s (18 k-points, cell with vacuum) on 4 vCPUs (Intel Xeon), summing to 3.1 min.", "r²SCAN+rVV10 single point, 6 runs (12 atoms, 54 k-points): 7 to 10 s each on 16 vCPUs (Intel Xeon), summing to 50 s.", "r²SCAN+rVV10 relaxation in a fixed cell, 4 runs (12 atoms, 18 k-points, cell with vacuum): from 12 s (6 steps) to 20 s (9 steps) on 16 vCPUs (Intel Xeon), summing to 63 s.", "r²SCAN+rVV10 single point with band energies, 6 runs (12 atoms, 18 k-points, cell with vacuum): from 8 s (bands at 45 k-points) to 20 s (bands at 20 k-points) on 16 vCPUs, summing to 91 s.", "HSE06 single point with band energies (12 atoms, 12 k-points, bands at 2 k-points, cell with vacuum): 21 s on 32 vCPUs (Intel Xeon).", "HSE06 single point with band energies (12 atoms, 36 k-points, bands at 4 k-points): 15 s on 16 vCPUs (Intel Xeon).", "r²SCAN+rVV10+SOC single point with band energies (12 atoms, 12 k-points, bands at 15 k-points, cell with vacuum): 25 s on 16 vCPUs (Intel Xeon).", "Together these used 89 vCPU-minutes."]}}